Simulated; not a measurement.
{"formula": "W5Mo", "space_group": "Cmmm", "property": "surface energy and work function", "of": {"face": "(0 2 1)", "terminations": ["Mo, with W at 0.62 Å beneath it as cut", "W, with W at 0.62 Å, W at 1.24 Å, W at 1.86 Å and W at 2.48 Å beneath it as cut"]}, "method": {"name": "r²SCAN on a slab", "program": "dft", "known_error": "In our r²SCAN tests, work functions were 0.2 eV too low on average and up to 0.7 (37 faces of 16 crystals), and five elements' mean surface energies within 21% of measurement; compounds' are untested."}, "notes": ["The surface stress is rough: in our test on one face of a metal, it went from 0.8 to 1.9 N/m with the mesh and the thickness.", "The cut breaks 39.1 W–W (2.74 to 3.17 Å) and 23.5 W–Mo (2.74 to 3.16 Å) bonds per nm², for the two new faces together.", "The slab's two sides differ, so its energy and stress are their means, and any pair of numbers is in the order of the terminations.", "The slab is bare and stoichiometric. A learned potential (PET-OMat) chose its cut and starting positions, from which r²SCAN relaxed it, with its middle held. A reconstruction may have been missed, and no other thickness was tried.", "The values leave out spin–orbit coupling."], "values": {"mean_surface_energy_J_per_m2": 4.06, "work_function_eV": [3.83, 3.99], "mean_tensile_surface_stress_averaged_over_directions_N_per_m": 3.0, "outer_atoms_move_out_from_slab_middle_A": [{"Mo": -0.18}, {"W": -0.19}]}, "structure": {"cell": {"a": 3.166, "b": 13.433, "c": 4.478}, "sites": [["W", "2a", 0, 0, 0], ["W", "4i", 0, 0.3335, 0], ["W", "4j", 0, 0.1666, 0.5], ["Mo", "2c", 0.5, 0, 0.5]], "relaxed_in": "r²SCAN", "starting_structure": "a calculated one from the Alexandria database", "slab": {"atoms": 24, "thickness_A": 14.9, "surface_cell": {"a": 3.17, "b": 8.23, "gamma": 101.1}}}, "ground_state": {"method": "r²SCAN", "program": "dft", "energy_above_hull_meV_per_atom": 8, "magnetic_order": "none"}, "notes_on_the_results": {"notes": ["Another cut of this face gives 4.03 J/m²."]}, "run_times": {"this_property": ["The learned potential PET-OMat, first guess at the structure, which DFT may not use (6 atoms): 13 s on 4 vCPUs (AMD EPYC).", "The learned potential PET-OMat, screening and relaxations of candidate slabs, 3 runs (at most 112 atoms): from 24 s (1 face) to 99 s (15 faces) on 16 vCPUs, summing to 2.7 min.", "r²SCAN relaxation in a fixed cell, 4 runs (cell with vacuum): from 12 s (12 atoms, 108 k-points, 5 steps) to 2.1 min (48 atoms, 30 k-points, 6 steps) on 16 vCPUs (Intel Xeon), summing to 5.3 min.", "r²SCAN single point, 8 runs: from 18 s (12 atoms, 234 k-points, cell with vacuum) to 2.1 min (48 atoms, 63 k-points, cell with vacuum) on 16 vCPUs (Intel Xeon), summing to 7.5 min.", "Together these used 4.1 vCPU-hours.", "These runs were for 4 cuts of its faces together."]}}